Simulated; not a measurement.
{"formula": "Sr2Ga3Ge4", "space_group": "Cmce", "property": "plasma frequency and Fermi velocity", "method": {"name": "r²SCAN", "program": "The DFT code and BoltzTraP2 26.3.1", "known_error": "In our tests on 28 metals, its plasma frequencies missed the measured ones by 13% in the median and were mostly too high, most of all in the magnets Fe and FeSn, at 1.7 and 2.6 times the measured."}, "notes": ["BoltzTraP2 interpolated the bands from 4584 irreducible k-points. The sums over the Fermi surface are at 300 K, without spin–orbit coupling. The plasma frequency is Drude's, unscreened. All electrons are taken to have one mean free path λ, which isn't calculated. Correlations that make electrons heavier are left out."], "values": {"plasma_frequency_eV": 3.87, "rms_fermi_velocity_1e5_m_per_s": 6.24, "resistivity_times_mean_free_path_1e-16_ohm_m2": 22.3, "lowest_plasma_frequency_eV": 2.51, "highest_plasma_frequency_eV": 4.72, "resistivity_times_mean_free_path_along_best_axis_1e-16_ohm_m2": 15.8, "resistivity_times_mean_free_path_along_worst_axis_1e-16_ohm_m2": 45.2}, "structure": {"cell": {"a": 6.162, "b": 15.57, "c": 8.086}, "sites": [["Sr", "8f", 0, 0.1128, 0.415], ["Ga", "4a", 0, 0, 0], ["Ga", "8e", 0.25, 0.282, 0.25], ["Ge", "8e", 0.25, 0.4449, 0.25], ["Ge", "8f", 0, 0.189, 0.0483]], "relaxed_in": "r²SCAN", "starting_structure": "a calculated one from the Alexandria database"}, "ground_state": {"method": "r²SCAN", "program": "dft", "energy_above_hull_meV_per_atom": 136, "magnetic_order": "none"}, "notes_on_the_results": {"notes": ["The plasma frequency is 4.72 eV along a, 4.04 along c and 2.51 along b, with a root mean square of 3.87. On their own k-mesh, these sums have 0.32 states per eV and atom at the Fermi level.", "The resistivity times λ is 15.8 × 10⁻¹⁶ Ω m² along a, 20.3 along c and 45.2 along b, with a harmonic mean of 22.3."]}, "run_times": {"this_property": ["r²SCAN single point with band energies, 13 runs (18 atoms, 120 k-points): from 26 s (bands at 50 k-points) to 4.0 min (bands at 1,528 k-points) on 16 vCPUs (Intel Xeon), summing to 25 min.", "BoltzTraP2, band interpolation and Boltzmann transport, 5 runs (18 atoms): from 4 s (6 bands, 50 irreducible k-points) to 22 s (7 bands, 1,717 irreducible k-points) on 4 vCPUs (AMD EPYC), summing to 47 s.", "BoltzTraP2, band interpolation and Boltzmann transport (18 atoms, 7 bands, 4,584 irreducible k-points): 65 s on 32 vCPUs (Intel Xeon).", "Together these used 7.4 vCPU-hours."]}}